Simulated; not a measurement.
{"formula": "NdSF", "space_group": "P4/nmm", "property": "point defect", "of": {"defect": "O on F's site"}, "method": {"name": "r²SCAN supercell at one k-point, searched from several starting structures in PBEsol, relaxed in VASP, given its energies by single points in our DFT code, corrected for its size, and set against HSE06's band edges", "program": "VASP 6.6.1 for the supercells' structures, with our DFT code for their energies, our DFT code for the band edges and the permittivity, and pydefect 0.10.1 for the correction", "known_error": "Twenty-four acceptors' levels were 0.26 eV from measured ones on average, and mostly too deep, and localised holes were up to 0.8 eV too deep; formation energies were 0.5 eV off for Schottky and Frenkel pairs, nearly all in halides, and a like calculation of neutral oxygen vacancies was 0.8 eV off. All those tests but the oxygen vacancies' had VASP's energies for the supercells, and not our DFT code's. The cells weren't relaxed again in our DFT code, which would usually change the energies only slightly."}, "notes": ["Charges from +1 to −1 were calculated, in a supercell of 48 atoms whose images lie 10.5 Å apart. There, at one mean-value k-point, away from Γ, VASP relaxed nine defect structures with PBEsol, and then, with r²SCAN, the best at each charge that the defect held. A relaxation stops, often at its first step in the second functional, once it is predicted to gain under 4 meV more in the first or 8 meV in the second, and that gain is counted. One that runs out of steps may have up to 50 meV left. The size correction (after Kumagai and Oba) uses a static permittivity of 13.6 to 15.6 by axis.", "Aligned by the mean electrostatic potential, HSE06's valence-band top lies 0.38 eV below r²SCAN's, and its conduction-band bottom 0.12 eV above r²SCAN's, whose gap is 1.66 eV with the supercell's settings. The 4f electrons of Nd are held in the core, so any band edge, level or trapping that they would bring is left out. Unless it is said below, a deep level stays put while those edges move, so its depth changes by that edge's shift.", "The remaining notes are on the crystal's structure and ground state.", "Nd is calculated as trivalent, with its 4f electrons held in the core, so their moment and levels are left out. Its PAW file is pslibrary's, regenerated with an added f projector that was set by agreement with VASP.", "The gap in r²SCAN is typically 20 to 30% too narrow, by our tests."], "caution": "Some of these results are doubtful; see the notes after them.", "structure": {"origin_choice": 2, "cell": {"a": 3.946, "c": 6.935}, "sites": [["Nd", "2c", 0.25, 0.25, 0.2281], ["S", "2c", 0.25, 0.25, 0.6487], ["F", "2a", 0.75, 0.25, 0]], "relaxed_in": "r²SCAN", "starting_structure": "a measured one from the Crystallography Open Database"}, "values": {"host_band_gap_eV": 2.16, "stable_charges": [1, 0, -1], "transition_levels": [{"charges": "+1/0", "above_valence_band_eV": 0.37, "below_conduction_band_eV": 1.79}, {"charges": "0/-1", "above_valence_band_eV": 0.38, "below_conduction_band_eV": 1.78}], "formation_energy_with_fermi_level_at_valence_band_top_eV": {"+1": null, "0": 1.06, "-1": 1.44}, "formation_energy_with_fermi_level_in_mid_gap_eV": 0.36, "growth_for_these_energies": {"favours_the_defect": "most", "chemical_potentials_from_elements_at_0_K_eV": {"O": -2.32, "F": -3.97}, "in_equilibrium_with": ["elemental S", "solid Nd₂O₂S from the Materials Project"]}, "unpaired_electrons": {"+1": null, "0": 1, "-1": 0}}, "ground_state": {"method": "r²SCAN", "program": "our DFT code", "energy_above_hull_meV_per_atom": 0, "magnetic_order_without_4f_moments": "none"}, "notes_on_the_results": {"notes": ["The formation energies and levels are from single points in our DFT code with r²SCAN, at the same k-point, on the structures that VASP relaxed: the perfect cell's and the defect's at charges of +1 and −1, and also as the trapped hole distorts it. The elements' energies are our DFT code's too, as the chemical potentials are. The structures, the spins, the orbitals that decide which states count and the relaxation that follows a capture are VASP's. So are r²SCAN's own gap and band edges above. Our DFT code holds the 4f electrons of Nd in the core too, with an f projector that was set by agreement with VASP.", "At the level (0/−1) the hole is localised on a pair of S that were 3.45 Å apart, though it is at the point of spreading. Its energy is taken from the orbital that it empties, in the distorted cell with that orbital filled, since r²SCAN would spread it out, and moves with the valence-band top from r²SCAN to HSE06. In our tests holes that spread this far over their neighbours came out 0.2 to 0.3 eV too deep in a cell of the usual size.", "At a charge of −1, it has 4 Nd at 2.39 Å and 4 F at 2.85 Å, where F had 4 Nd at 2.53 Å and 4 F at 2.79 Å. At a charge of +1, it has 1 S at 1.72 Å, 3 Nd at 2.41 to 2.57 Å and 2 F at 2.56 Å, where F had 4 Nd at 2.53 Å and 4 F at 2.79 Å (of which 1 Nd is now 3.81 Å away and 2 F are now 3.49 Å away), and lies 1.1 Å off the site. At a charge of 0 the defect has the localised hole. It is shared by two S, which close from 3.45 to 3.19 Å and hold 26% and 25% of its orbital.", "The following capture's numbers are only for information, and aren't settled, since the carrier is loosely trapped, and in GaN such a one's emission came out 0.8 eV too low. At a charge of 0 the defect can capture an electron from the conduction-band bottom, which frees 1.78 eV. The atoms then move, by 2.2 amu^½ Å in mass-weighted distance, and give 0.50 eV to phonons, so the emission peaks at 1.28 eV. Of that relaxation, 0.24 eV is the correction for the cell's size, mostly for the ions' polarisation beyond it. The motion and its forces are only those within the cell. By the forces that set off that motion, the phonons' mean energy is 28 meV, and so the Huang–Rhys factor is 18. That makes the band 0.28 eV wide at half its height in the cold, and 0.40 eV at 300 K. The two states' parabolas cross 0.81 eV up, which is the classical barrier to capture without light. Any error in HSE06's gap passes into these energies.", "F₂ and O₂ are taken as no richer than at 1000 K and 1 bar, and all else is at 0 K. With the Fermi level less than 0.71 eV below the conduction-band bottom its energy is below zero, so it would form until it had pushed the Fermi level back.", "The charge 0 is stable by only 0.01 eV, which is within this method's error, so it may not be stable at all. Only the nearest neighbours are listed, so longer bonds may be left out.", "With two or more holes, this defect may have a lower structure than the search found, since the atoms around it can then bond or move in more ways than were tried. So the values that this is likeliest to change aren't given, and the others are for the structures that were found."]}, "run_times": {"this_property": ["Our DFT code, r²SCAN single point (6 atoms, 96 k-points): 5 s on 4 vCPUs (Intel Xeon).", "Our DFT code, HSE06 single point with band energies (6 atoms, 108 k-points, bands at 2 k-points): 45 s on 16 vCPUs (Intel Xeon).", "Our DFT code, r²SCAN single point with band energies (6 atoms, 216 k-points, bands at 4 k-points): 6 s on 4 vCPUs (Intel Xeon).", "Our DFT code, r²SCAN DFPT Γ-point phonons, permittivity and Born charges with their ground state (6 atoms, 128 k-points, 128-point k-mesh for the field's response in a reduced basis, 1,008-point k-mesh for the sum of the electric susceptibility): 4.0 min on 4 vCPUs (Intel Xeon).", "pydefect, finite-size charge corrections, 13 runs: 1 to 4 s each on 4 vCPUs, summing to 26 s.", "Our DFT code, r²SCAN single point, 4 runs (48 atoms, 1 k-point): from 6 s to 13 s (charged cell) on 16 vCPUs (Intel Xeon), summing to 43 s.", "Our DFT code, r²SCAN single point with band energies (6 atoms, 216 k-points, bands at 18 k-points): 7 s on 16 vCPUs (Intel Xeon).", "Its runs, timed or not, include those on the perfect crystal, and any on an element, but not those behind its hull of competing phases."]}}